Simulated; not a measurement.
{"film": "NbSi2", "face": "NbSi₂(10-12)", "precursor": "NbH3Cp2", "co_reactants": ["SiCl4", "H2"], "abbreviations": {"CpH": "cyclopentadiene, C5H6", "Cp": "cyclopentadienyl, C5H5"}, "about": "A calculated cycle of thermal atomic layer deposition (ALD), in growth on one face of the film itself, so it says nothing of nucleation on another material. Its values are calculated, and use a measurement only where they say so. The precursor and the process may never have been tried, and volatility wasn't calculated. * marks an adsorbed species, (g) a gas and (s) a solid. Formulas show which atoms are joined, and no multiple bonds.", "caveat": "In rev-vdW-DF2's tests of this slab with Cl, CO and an adatom, a finer k-mesh than the energies' moved an energy of adsorption by up to 0.006 eV (0.5%), a wider cell (where the site was the same) by 0.01 eV (1.0%), and more held layers by 0.03 eV (2.5%), where the percentages are of those energies' mean size.", "series": ["Thermal ALD on NbSi₂(10-12) with SiCl4 and then H2, in which the metal's precursor changes", "Thermal ALD on NbSi₂(10-12) from NbH3Cp2, in which the co-reactant changes", "Thermal ALD from NbH3Cp2 and SiCl4 and then H2, in which the film or its face changes"], "conditions": "NbH3Cp2 at 10 Pa for 2 s, then SiCl4 at 100 Pa for 10 s, then H2 at 100 Pa for 10 s, each followed by 5 s in vacuum.", "method": {"slab": "The slab was cut from the crystal at rev-vdW-DF2's lattice (a = 4.810, c = 6.607 Å), and is 7.6 Å thick, with its lowest 52% of atoms held and Si outermost. In rev-vdW-DF2 it had the lowest surface energy, by only 1 to 3%, of 24 endings of 6 low-index faces that aren't polar, each in its smallest cell, at chemical potentials midway between those of the film's equilibria with its two neighbouring solids.", "dft": "Plane-wave PAW DFT in our DFT code. Each adsorbed fragment and each step was calculated alone on a slab about 11 to 14 Å wide. Learned potentials proposed poses and paths, and rev-vdW-DF2 gave the structures and the adsorbates' harmonic vibrations. r²SCAN+rVV10, optB88-vdW and RPBE are single points on those. optB88-vdW is close kin to rev-vdW-DF2, so their agreement shows little. RPBE has no dispersion, and can leave a molecule unbound on those structures, which acts as a false barrier to its landing, so its kinetics means little for bulky precursors.", "network": "The steps were listed by rule: the loss of each ligand, the scissions of small fragments, chosen transfers of H and of ligands, and the ways to volatile products. A step outside that list may be faster. A metal complex or silane that any of our cycles doses is taken only in the pose in which it lands, even where a step makes it on the face. Some have a form that is lower by 0.2 to about 2 eV, so such a step can be far too slow. A larger ligand breaks down only by the one or two routes that a rough search with the learned potential PET-MAD found easiest, and takes H in one order. That choice matters: for one Ru precursor, adding other cycles' carbon fragments cut the growth 7 to 600 times, and the precursor's own deposition thousands of times.", "rates": "Harmonic transition-state theory, on the adsorbates' own modes less a saddle's lowest, with those under 50 cm⁻¹ raised to that, and ideal gases with their full entropy. There's no tunnelling, and equivalent paths count once. Diffusion and a molecule's landing in its adsorbed state are assumed to have no barrier. An atom joins or leaves a solid, with no barrier, as a bare adatom. On a flat face a lone one usually lies well above the solid, so the last ligand may leave more easily at a real step or island. A metal atom can also do so with one of the face's O, as at a kink, and in a further run with one halogen. Either can give etching, which may or may not be real. Where DFT's layers of a compound film's own elements, or of Al or Zn, gather into islands, atoms also pass straight between those and the solids, which can speed etching as well as growth, though a step's values are a lone adatom's. Other atoms first have to leave theirs.", "simulation": "Our own mean-field rate equations, with 15 sites a nm² and nothing fitted to measurements, ran from the clean face for up to 100 cycles. Residues can go on building up for thousands, so even a growth that isn't marked as still changing may later fall, or stop. By-products never return, one with a metal, Si or B but no C or H leaves no faster than its vapour pressure in that functional allows (where it isn't also a reactant, and the calculated solids and 100 Pa of O2 can make it up; RPBE's is often many powers of ten above the others', and can give false etching), and the face keeps its structure. In a cycle, residues stay on top and block the face, and a solid that their chemical potentials favour is only noted. The precursor was also run by itself, on the steps that all its cycles on this face share, and once more with its metal's carbides, nitrides, oxides and phosphides free to grow and one atomic layer of the film within reach. Any carbon of its own can also become graphite, with no barrier, in a third such run, and in no other. In those three its own O, and its N except on a nitride, are crowded as its other fragments are. No other solid has a surface of its own, so the model can miss the growth of an oxide that ends a real window. The cycles ended sooner only where they repeated exactly, or were very slow to integrate. Any others are marked as still changing if their deposit varied by over 5% plus 0.005 atoms a nm² in the last 30, unless they swing. A swing's mean can depend on the time steps. The metal and each calculated compound of the film's two elements can grow, with no barrier to nucleation or to mixing, though a bare metal atom reaches a compound only through its pure solid, and one atomic layer of the earlier film can react in each cycle, or in the whole of a reactant's run by itself. Many windows rest on that depth. Si or B that nothing takes up stays adsorbed, so its dose limits itself by assumption. Bare foreign adatoms that are under 1e-20 a site name no solid, unless the face also holds islands of them, or bare carbon chains.", "crowding": "A fragment's binding weakens as in DFT's layers of it, or of one with the same two or more atoms other than H, and steeply beyond the densest, which a small cell can make too sharp for a large ligand. Any other, and NH3, is raised by the layer's spreading pressure times its van der Waals footprint, and if it's volatile by at most its binding. Any attraction in DFT's layers is left out, unless single atoms gather into islands. A gas with a calculated vapour pressure counts as volatile above 1e-4 Pa, a sharp switch that can itself start or stop the growth. Only this cycle's own layers lend their curves, so another cycle on this face may crowd the same fragment differently. A molecule that may lie on top of the layer takes almost no room, so one that evaporates slowly can pile up past a layer. A metal complex's saddle is raised as its reactants are, and any other by the mean of its two sides. There are no hydrogen bonds between unlike species, so NH3 and H2O are hindered too much. In 5678 of our rev-vdW-DF2 calculations of a fragment or a saddle in a layer of another, made after this rule was chosen, the mean rise was 0.52 eV, and 0.80 eV by this rule, whose mean error was 0.50 eV (77% of the rises' mean size). 40% of those layers were of O, CO, Cl or F, and 75% on pure metals. A full layer can jam, since a step's products need their whole size in it, which can give a false lack of growth. Growth can be very sensitive to those sizes: making one residue 7% smaller cut one cycle's a hundredfold, and giving fragments that differ only in H their own sizes, in place of one, moved some onsets by over 200 K, in several functionals alike. The model also assumes that H crowds only H, that bare metal atoms crowd only each other, that a co-reactant's own O, N, halogen, Si, B, Al or Zn species crowd only each other (but for O beside a halide or oxide precursor), and that all the rest crowd each other. In DFT's layers those groups do crowd each other. The assumption stands in for a real layer's defects and for reactions on top of it, so the groups' amounts can add up to more than a real face holds. One further run has a single group. Where a layer was calculated in two cells, and its lone fragment binds more strongly in the wider one than in the narrower, that gain is left out, as is any smaller repulsion."}, "checks_against_measurements": ["This model missed our pass mark against published processes (70% of each outcome right, and temperatures within 50 K, better than guessing their median and 75% in order). So did an earlier version, whose cases guided its changes. It ran at its own doses, on flat faces, and is fitted to no case, but wasn't built blind to any. Growth counted, self-limited or not, at any temperature that the paper tried, unless one foreign solid stayed favoured. The figures are rev-vdW-DF2's. Its new cases are too few for a pass. Of 6 processes that grew the metal, it grew it in 3, but all of those are just old cases with one more dose. In 6 that grew an oxide or a nitride, it grew no metal, but nothing else either. For 7 precursors, its temperatures of decomposition were a mean 219 K from the published ones (42% of the absolute temperature; +162 K with its sign), or 120 K (23%; +40 K) if their carbon can become graphite, against 85 K for guessing their median. Many of the published ones are only upper bounds, and one is disputed. On the old cases, which are no test of the changes, it grew the metal in 19 of the 24 that did (RPBE in 4, and rev-vdW-DF2 in 2 if every adsorbate crowds every other), and wrongly in 3 of the 11 that didn't. It was off by 78 K (16%; +58 K) in 18 lowest reported temperatures of growth, against 47 K for guessing, and by 267 K (50%; +255 K) in 8 of decomposition, or 126 K (24%; +37 K) with graphite, against 86 K. Temperatures outside 50 to 650 °C count as those ends, and without graphite 9 of the 15 precursors didn't decompose below 650 °C. Most of the processes that grew the metal burn the ligands of Ru, Rh or Ir, and none confirms the model's growth from a chloride, or of a silicide or an aluminide.", "Against the tabulated enthalpies of 26 whole reactions of 12 precursors (halides, carbonyls and RuO₄), for each molecule of precursor, the mean absolute error was 1.57 eV (47% of the mean size) in rev-vdW-DF2, 1.59 (47%) in r²SCAN+rVV10, 1.94 (57%) in optB88-vdW and 1.76 (52%) in RPBE. Every one was too far uphill in every method, so the methods' spread doesn't show this error. VASP repeated three of them in all but RPBE, and was a further 0.05 to 0.36 eV uphill (2% to 13% of the error). In rev-vdW-DF2, 93 differences between them of over 0.3 eV (5.1 on average) were 15% off, and 95% had the right sign. So rev-vdW-DF2 missed our pass mark (0.5 eV and 15%). For 3 that burn two precursors' ligands, the mean absolute error was 5.53 eV (8.9% of the mean size) in rev-vdW-DF2, 4.46 (7.1%) in r²SCAN+rVV10, 5.67 (9.1%) in optB88-vdW and 4.88 (7.8%) in RPBE. So rev-vdW-DF2 missed our pass mark (the same).", "Against 15 barriers of small molecules on Ru, Rh, Ir and NiAl, derived from measurements (three are those of functionals that match molecular beams, one of them RPBE), the mean absolute error was 0.41 eV (46% of the mean size) in rev-vdW-DF2, 0.50 (55%) in r²SCAN+rVV10, 0.35 (39%) in optB88-vdW and 0.16 (18%) in RPBE. On average rev-vdW-DF2 put the 7 from the gas 0.56 eV (77%) too low, the 5 splittings on the surface 0.29 eV (31%) too low and the 3 recombinations 0.28 eV (22%) too high. In rev-vdW-DF2, 29 differences between them of over 0.2 eV (0.87 on average) were 58% off, and 86% had the right sign. So rev-vdW-DF2 missed our pass mark (0.2 eV and 25%, with differences under 50% off and 85% right in sign). RPBE met it. Trends between faces are barely tested. No measured case had a halogen, a precursor or a large ligand, or was on Mo or a silicide.", "Against 9 binding energies of H, O and small molecules on Ru, Rh and Ir, derived from measurements, the mean absolute error was 0.33 eV (29% of the mean size) in rev-vdW-DF2, 0.49 (43%) in r²SCAN+rVV10, 0.33 (29%) in optB88-vdW and 0.29 (25%) in RPBE. In rev-vdW-DF2, all of them were too strong. RPBE's error is mostly that of NH₃ and two alkanes, which it binds too weakly or not at all. In rev-vdW-DF2, 7 differences between them of over 0.2 eV (0.61 on average) were 25% off, and 100% had the right sign. So rev-vdW-DF2 missed our pass mark (0.2 eV and 25%, with differences under 50% off and 85% right in sign). Trends between faces are barely tested. No measured case had a halogen, a precursor or a large ligand, or was on Mo or a compound."], "this_network": {"fragments": 93, "steps": {"with a saddle": 121, "with no saddle on their lowest proposed path": 2, "with an estimated top": 6, "dropped, since a fragment of theirs falls apart by itself": 1}, "layers": 14}, "how_steps_are_given": "Each functional's list is the reaction energy and the barrier (electronic, in eV), and log10 of the rate constant per second at 200, 300 and 400 °C. All are for the bare face, and count from reactants that lie apart, so crowding changes them. A rate is the constant times each reactant's coverage, and a landing's is for one site at its dose's pressure. The bonds and the prefactor are rev-vdW-DF2's, and the prefactor goes with the electronic barrier at 300 °C. The lists of fastest steps rank only scissions, chosen transfers and desorption, and not additions or most other reverse steps, which may be faster.", "cycle": {"simulation": "rev-vdW-DF2's at 400 °C", "outcome": "no growth of NbSi2, with solid C favoured", "route": "A closed route for one unit of film, which doesn't run at any useful rate. It's pieced together from the commonest steps in any of that simulation's cycles, with a preference for taking up a co-reactant and for ordinary by-products.", "net": {"reaction": "NbH3Cp2(g) + 2 SiCl4(g) + 7/2 H2(g) → NbSi2(s) + 2 CpH(g) + 8 HCl(g)", "electronic energy, and free energy at 200, 300 and 400 °C with each gas at 1 bar, in eV": {"rev-vdW-DF2": [5.48, 2.82, 2.25, 1.69], "r²SCAN+rVV10": [6.09, 3.43, 2.86, 2.3], "optB88-vdW": [6.08, 3.41, 2.84, 2.28], "RPBE": [4.68, 2.02, 1.45, 0.89]}, "agreement": "The functionals agree on the sign at 300 °C, where they differ by up to 1.41 eV, or 60% of its mean size.", "by_other_methods": {"about": "Enthalpy at 298 K, partly from measurement. The gases and the solid's free atoms are in each method, in Gaussians, with rev-vdW-DF2's vibrations. The atoms condense by their elements' measured enthalpies of sublimation (CRC Handbook, 2000), and a compound forms from its elements in rev-vdW-DF2. It has no spin–orbit coupling, whose lowering of a heavy atom would put deposition further downhill. No rate or simulation uses it. Against the tabulated enthalpies of 12 reductions of gaseous halides and oxides by H₂, the mean absolute error was 0.46 eV (20% of the mean size) in ωB97M-V, 0.55 (23%) in ωB97M(2) and 0.35 (15%) in CCSD(T). So ωB97M-V missed our pass mark (0.5 eV and 15%). On the 26 reactions by which the slabs' methods were checked, the mean absolute error was 0.72 eV (21% of the mean size) in ωB97M-V, 0.85 (25%) in ωB97M(2) and 0.32 (9.4%) in CCSD(T). On the 3 that burn ligands, the mean absolute error was 1.68 eV (2.7% of the mean size) in ωB97M-V, 1.68 (2.7%) in ωB97M(2) and 0.32 (2.1%) in CCSD(T) (on the 1 that gave a value). No scored case had Rh or Ir.", "enthalpy_at_25_°C_eV": {"CCSD(T)": 5.25, "ωB97M-V": 5.24, "ωB97M(2)": 5.49}}}, "doses": [{"dose": "NbH3Cp2", "sum": "NbH3Cp2(g) + 2 Si* → NbSi2(s) + 2 CpH(g) + 1/2 H2(g)", "steps": [{"step": "NbH3Cp2(g) → NbH3Cp2*", "rev-vdW-DF2": [-1.51, 0.0, 3.7, 3.7, 3.7], "r²SCAN+rVV10": [-1.64, 0.0, 3.7, 3.7, 3.7], "optB88-vdW": [-1.54, 0.0, 3.7, 3.7, 3.7], "RPBE": [-0.16, 0.0, 0.2, 0.1, 0.1]}, {"step": "NbH3Cp2* → NbH2Cp2* + H*", "rev-vdW-DF2": [-1.08, 0.28, 10.2, 10.6, 10.8], "r²SCAN+rVV10": [-1.2, 0.25, 10.6, 10.9, 11.1], "optB88-vdW": [-1.03, 0.42, 8.8, 9.4, 9.9], "RPBE": [-0.94, 0.78, 4.9, 6.2, 7.2], "bonds_at_the_saddle": "Nb–H 2.72 Å", "log10_prefactor": 13.1}, {"step": "NbH2Cp2* → NbH2(Cp)* + (Cp)*", "rev-vdW-DF2": [-0.92, 0.7, 5.7, 6.9, 7.8], "r²SCAN+rVV10": [-0.97, 0.67, 6.1, 7.3, 8.1], "optB88-vdW": [-0.84, 0.78, 4.9, 6.3, 7.2], "RPBE": [-0.66, 1.1, 1.5, 3.4, 4.8], "bonds_at_the_saddle": "Nb–C 3.05 Å", "log10_prefactor": 13.1}, {"step": "NbH2(Cp)* → NbH(Cp)* + H*", "rev-vdW-DF2": [-0.22, 0.25, 10.7, 11.2, 11.5], "r²SCAN+rVV10": [-0.32, 0.14, 12.0, 12.2, 12.4], "optB88-vdW": [-0.18, 0.28, 10.4, 10.9, 11.3], "RPBE": [-0.41, 0.07, 12.7, 12.8, 12.8], "bonds_at_the_saddle": "Nb–H 2.45 Å", "log10_prefactor": 13.4}, {"step": "NbH(Cp)* → Nb(Cp)* + H*", "rev-vdW-DF2": [-0.06, 0.54, 8.1, 9.1, 9.7], "r²SCAN+rVV10": [-0.1, 0.59, 7.6, 8.6, 9.3], "optB88-vdW": [-0.03, 0.56, 7.9, 8.8, 9.5], "RPBE": [-0.1, 0.51, 8.4, 9.3, 9.9], "bonds_at_the_saddle": "Nb–H 2.56 Å", "log10_prefactor": 13.8}, {"step": "Nb(Cp)* → Nb(cyclo[CCHCHCHCH])* + H*", "rev-vdW-DF2": [0.16, 1.55, -2.4, 0.1, 2.0], "r²SCAN+rVV10": [0.12, 1.67, -3.8, -1.0, 1.0], "optB88-vdW": [0.2, 1.66, -3.7, -0.9, 1.1], "RPBE": [0.36, 1.77, -4.8, -1.8, 0.3], "bonds_at_the_saddle": "C–H 1.71 Å", "log10_prefactor": 13.8}, {"step": "Nb(cyclo[CCHCHCHCH])* → Nb* + cyclo[CCHCHCHCH]*", "note": "Its top is the highest of several saddles.", "rev-vdW-DF2": [1.46, 2.76, -15.9, -10.8, -7.2], "r²SCAN+rVV10": [1.2, 2.89, -17.2, -11.9, -8.2], "optB88-vdW": [1.45, 2.73, -15.5, -10.5, -7.0], "RPBE": [1.72, 2.91, -17.4, -12.1, -8.3], "bonds_at_the_saddle": "Nb–C 3.70 Å", "log10_prefactor": 13.5}, {"step": "cyclo[CCHCHCHCH]* + H* → (Cp)*", "rev-vdW-DF2": [0.51, 1.48, -0.8, 1.9, 3.8], "r²SCAN+rVV10": [0.63, 1.65, -2.6, 0.4, 2.6], "optB88-vdW": [0.46, 1.45, -0.5, 2.2, 4.0], "RPBE": [0.25, 1.1, 3.2, 5.2, 6.6], "bonds_at_the_saddle": "C–H 1.53 Å", "log10_prefactor": 14.9}, {"step": "(Cp)* + H* → CpH*", "times": "2", "rev-vdW-DF2": [-0.03, 0.97, 2.8, 4.6, 5.8], "r²SCAN+rVV10": [-0.02, 0.99, 2.6, 4.4, 5.7], "optB88-vdW": [-0.03, 0.98, 2.6, 4.4, 5.7], "RPBE": [0.03, 0.9, 3.5, 5.2, 6.3], "bonds_at_the_saddle": "C–H 1.43 Å", "log10_prefactor": 13.1}, {"step": "CpH* → CpH(g)", "times": "2", "rev-vdW-DF2": [1.39, 1.39, 4.2, 6.6, 8.3], "r²SCAN+rVV10": [1.61, 1.61, 1.9, 4.7, 6.7], "optB88-vdW": [1.34, 1.34, 4.7, 7.1, 8.7], "RPBE": [0.25, 0.25, 13.0, 13.1, 13.1], "log10_prefactor": 18.9}, {"step": "2 H* → H2*", "times": "1/2", "note": "Its top is the highest of several saddles.", "rev-vdW-DF2": [0.68, 1.35, -0.7, 1.9, 3.7], "r²SCAN+rVV10": [0.78, 1.51, -2.5, 0.4, 2.5], "optB88-vdW": [0.68, 1.31, -0.3, 2.2, 4.0], "RPBE": [0.61, 1.27, 0.1, 2.6, 4.3], "bonds_at_the_saddle": "H–H 0.77 Å", "log10_prefactor": 13.7}, {"step": "H2* → H2(g)", "times": "1/2", "rev-vdW-DF2": [0.23, 0.23, 13.0, 13.1, 13.1], "r²SCAN+rVV10": [0.3, 0.3, 12.4, 12.8, 13.1], "optB88-vdW": [0.16, 0.16, 13.0, 13.1, 13.1], "RPBE": [0.02, 0.02, 13.0, 13.1, 13.1], "log10_prefactor": 15.1}, {"step": "Nb* → Nb(s)", "reaction_energy_eV": {"rev-vdW-DF2": -0.3, "r²SCAN+rVV10": 0.05, "optB88-vdW": -0.34, "RPBE": -0.16}}, {"step": "1/2 Nb(s) + Si* → 1/2 NbSi2(s)", "times": "2", "reaction_energy_eV": {"rev-vdW-DF2": -0.68, "r²SCAN+rVV10": -0.78, "optB88-vdW": -0.56, "RPBE": -0.66}}]}, {"dose": "SiCl4", "sum": "2 SiCl4(g) → 2 SiCl* + 6 Cl*", "steps": [{"step": "SiCl4(g) → SiCl4*", "times": "2", "rev-vdW-DF2": [-0.41, 0.0, 4.8, 4.8, 4.7], "r²SCAN+rVV10": [-0.41, 0.0, 4.8, 4.8, 4.7], "optB88-vdW": [-0.52, 0.0, 4.8, 4.8, 4.7], "RPBE": [0.22, 0.22, -0.9, -0.2, 0.3]}, {"step": "SiCl4* → SiCl3* + Cl*", "times": "2", "rev-vdW-DF2": [-1.19, 0.45, 7.6, 8.4, 9.0], "r²SCAN+rVV10": [-1.1, 0.53, 6.7, 7.7, 8.4], "optB88-vdW": [-1.06, 0.5, 7.1, 8.0, 8.6], "RPBE": [-0.57, 0.76, 4.3, 5.7, 6.6], "bonds_at_the_saddle": "Si–Cl 2.17 Å", "log10_prefactor": 12.4}, {"step": "SiCl3* → SiCl2* + Cl*", "times": "2", "rev-vdW-DF2": [-0.39, 0.12, 11.2, 11.4, 11.6], "r²SCAN+rVV10": [-0.5, 0.15, 10.9, 11.1, 11.3], "optB88-vdW": [-0.38, 0.15, 10.9, 11.1, 11.3], "RPBE": [-0.44, 0.2, 10.4, 10.8, 11.0], "bonds_at_the_saddle": "Cl–Si 2.42 Å", "log10_prefactor": 12.5}, {"step": "SiCl2* → SiCl* + Cl*", "times": "2", "rev-vdW-DF2": [-0.88, 0.21, 10.2, 10.6, 10.9], "r²SCAN+rVV10": [-0.96, 0.3, 9.2, 9.8, 10.2], "optB88-vdW": [-0.76, 0.31, 9.1, 9.7, 10.1], "RPBE": [-0.69, 0.27, 9.6, 10.1, 10.4], "bonds_at_the_saddle": "Si–Cl 2.34 Å", "log10_prefactor": 12.4}]}, {"dose": "H2", "sum": "4 H2(g) + 2 SiCl* + 6 Cl* → 8 HCl(g) + 2 Si*", "steps": [{"step": "H2(g) → H2*", "times": "4", "rev-vdW-DF2": [-0.23, 0.0, 5.5, 5.3, 5.2], "r²SCAN+rVV10": [-0.3, 0.0, 5.8, 5.7, 5.7], "optB88-vdW": [-0.16, 0.0, 4.9, 4.8, 4.7], "RPBE": [-0.02, 0.0, 3.3, 3.5, 3.6]}, {"step": "SiCl* → Cl* + Si*", "times": "2", "rev-vdW-DF2": [-0.1, 0.69, 5.3, 6.6, 7.5], "r²SCAN+rVV10": [-0.1, 0.89, 3.1, 4.8, 5.9], "optB88-vdW": [-0.16, 0.71, 5.1, 6.4, 7.3], "RPBE": [0.0, 0.83, 3.8, 5.3, 6.4], "bonds_at_the_saddle": "Si–Cl 2.62 Å", "log10_prefactor": 12.6}, {"step": "H2* → 2 H*", "times": "4", "note": "Its top is the highest of several saddles.", "rev-vdW-DF2": [-0.68, 0.67, 6.6, 7.8, 8.7], "r²SCAN+rVV10": [-0.78, 0.73, 6.0, 7.3, 8.3], "optB88-vdW": [-0.68, 0.63, 7.0, 8.2, 9.1], "RPBE": [-0.61, 0.65, 6.8, 8.0, 8.9], "bonds_at_the_saddle": "H–H 0.77 Å", "log10_prefactor": 13.7}, {"step": "Cl* + H* → HCl*", "times": "8", "rev-vdW-DF2": [1.67, 1.72, -4.6, -1.4, 0.9], "r²SCAN+rVV10": [1.86, 1.88, -6.3, -2.8, -0.3], "optB88-vdW": [1.62, 1.7, -4.4, -1.2, 1.0], "RPBE": [1.36, 1.48, -2.0, 0.8, 2.7], "bonds_at_the_saddle": "Cl–H 1.36 Å", "log10_prefactor": 13.7}, {"step": "HCl* → HCl(g)", "times": "8", "rev-vdW-DF2": [0.23, 0.23, 11.8, 12.1, 12.3], "r²SCAN+rVV10": [0.23, 0.23, 11.9, 12.1, 12.3], "optB88-vdW": [0.27, 0.27, 11.4, 11.8, 12.0], "RPBE": [-0.02, 0.0, 13.0, 13.1, 13.1], "log10_prefactor": 14.1}]}]}, "competing_reactions": {"fastest_steps_of_each_reactant_and_ligand": {"NbH3Cp2*": [{"step": "NbH3Cp2* → NbH3(cyclo[CCHCHCHCH])(Cp)* + H*", "rev-vdW-DF2": [-0.82, 0.33, 11.1, 11.4, 11.6], "r²SCAN+rVV10": [-0.92, 0.46, 9.6, 10.1, 10.6], "optB88-vdW": [-0.66, 0.48, 9.4, 10.0, 10.4], "RPBE": [-0.31, 0.83, 5.7, 7.0, 7.8], "bonds_at_the_saddle": "C–H 1.44 Å", "log10_prefactor": 14.2}, {"step": "NbH3Cp2* → NbH2Cp2* + H*", "values": "as above"}, {"step": "NbH3Cp2* → NbH3(Cp)* + (Cp)*", "rev-vdW-DF2": [-1.43, 0.37, 8.8, 9.3, 9.7], "r²SCAN+rVV10": [-1.52, 0.46, 7.9, 8.6, 9.1], "optB88-vdW": [-1.28, 0.44, 8.1, 8.8, 9.3], "RPBE": [-1.0, 0.71, 5.1, 6.3, 7.2], "bonds_at_the_saddle": "Nb–C 2.73 Å", "log10_prefactor": 12.6}, {"step": "NbH3Cp2* → NbH3Cp2(g)", "rev-vdW-DF2": [1.51, 1.51, 2.1, 4.8, 6.6], "r²SCAN+rVV10": [1.64, 1.64, 0.6, 3.5, 5.6], "optB88-vdW": [1.54, 1.54, 1.7, 4.4, 6.3], "RPBE": [0.16, 0.16, 13.0, 13.1, 13.1], "log10_prefactor": 18.0}], "SiCl4*": [{"step": "SiCl4* → SiCl4(g)", "rev-vdW-DF2": [0.41, 0.41, 12.0, 12.5, 12.9], "r²SCAN+rVV10": [0.41, 0.41, 11.9, 12.5, 12.8], "optB88-vdW": [0.52, 0.52, 10.8, 11.6, 12.1], "RPBE": [-0.22, 0.0, 13.0, 13.1, 13.1], "log10_prefactor": 16.1}, {"step": "SiCl4* → SiCl3* + Cl*", "values": "as above"}], "H2*": [{"step": "H2* → H2(g)", "values": "as above"}, {"step": "H2* → 2 H*", "values": "as above"}], "(Cp)*": [{"step": "(Cp)* → cyclo[CCHCHCHCH]* + H*", "rev-vdW-DF2": [-0.51, 0.97, 4.5, 6.1, 7.2], "r²SCAN+rVV10": [-0.63, 1.01, 4.1, 5.7, 6.9], "optB88-vdW": [-0.46, 0.99, 4.3, 5.9, 7.1], "RPBE": [-0.25, 0.86, 5.7, 7.1, 8.1], "bonds_at_the_saddle": "C–H 1.53 Å", "log10_prefactor": 14.6}, {"step": "(Cp)* → CHCHCHCHCH*", "rev-vdW-DF2": [-0.32, 1.23, 0.1, 2.3, 3.8], "r²SCAN+rVV10": [-0.26, 1.27, -0.3, 1.9, 3.5], "optB88-vdW": [-0.27, 1.32, -0.9, 1.5, 3.1], "RPBE": [0.07, 1.54, -3.2, -0.4, 1.5], "bonds_at_the_saddle": "C–C 2.03 Å", "log10_prefactor": 13.1}]}, "the_precursor_alone": {"about": "One dose and purge of the precursor on the clean face at 400 °C, in rev-vdW-DF2's simulation.", "gases_given_off_less_taken_up_per_nm2": {"H2(g)": 5.9, "NbH3Cp2(g)": -1.9, "C2H2(g)": 0.31, "CpH(g)": 0.015, "SiH4(g)": 0.0076}, "left_on_each_nm2": {"Nb(cyclo[CCHCHCHCH])*": 1.9, "Si*": 1.5, "CHCHCHCC*": 0.96, "CCC*": 0.66, "cyclo[CH(Si)CHCHCHCH]*": 0.27, "cyclo[CCCHCHCH]*": 0.085}, "one_of_its_routes": "NbH3Cp2(g) → Nb(cyclo[CCHCHCHCH])* + CHCHCHCC* + 3 H2(g)", "steps": [{"step": "NbH3Cp2(g) → NbH3Cp2*", "values": "as above"}, {"step": "NbH3Cp2* → NbH3(cyclo[CCHCHCHCH])(Cp)* + H*", "values": "as above"}, {"step": "NbH3(cyclo[CCHCHCHCH])(Cp)* → NbH3(Cp)* + cyclo[CCHCHCHCH]*", "rev-vdW-DF2": [-1.11, 1.2, 1.2, 3.5, 5.1], "r²SCAN+rVV10": [-1.24, 1.38, -0.6, 2.0, 3.8], "optB88-vdW": [-1.07, 1.13, 2.1, 4.2, 5.7], "RPBE": [-0.93, 0.94, 4.1, 5.9, 7.1], "bonds_at_the_saddle": "Nb–C 3.06 Å", "log10_prefactor": 14.1}, {"step": "NbH3(Cp)* → NbH2(Cp)* + H*", "rev-vdW-DF2": [-0.58, 0.31, 10.4, 10.9, 11.3], "r²SCAN+rVV10": [-0.65, 0.33, 10.1, 10.7, 11.1], "optB88-vdW": [-0.59, 0.31, 10.4, 10.9, 11.3], "RPBE": [-0.6, 0.29, 10.5, 11.0, 11.4], "bonds_at_the_saddle": "Nb–H 2.59 Å", "log10_prefactor": 13.6}, {"step": "NbH2(Cp)* → NbH(Cp)* + H*", "values": "as above"}, {"step": "NbH(Cp)* → Nb(Cp)* + H*", "values": "as above"}, {"step": "Nb(Cp)* → Nb(cyclo[CCHCHCHCH])* + H*", "values": "as above"}, {"step": "cyclo[CCHCHCHCH]* → cyclo[CCCHCHCH]* + H*", "rev-vdW-DF2": [-0.41, 1.01, 4.5, 6.0, 7.1], "r²SCAN+rVV10": [-0.51, 1.19, 2.6, 4.5, 5.8], "optB88-vdW": [-0.38, 1.08, 3.8, 5.5, 6.6], "RPBE": [-0.28, 1.09, 3.7, 5.3, 6.6], "bonds_at_the_saddle": "C–H 1.56 Å", "log10_prefactor": 15.0}, {"step": "cyclo[CCCHCHCH]* → CHCHCHCC*", "rev-vdW-DF2": [-0.07, 1.82, -4.8, -1.5, 0.8], "r²SCAN+rVV10": [0.08, 2.07, -7.4, -3.7, -1.0], "optB88-vdW": [-0.06, 1.74, -3.9, -0.8, 1.4], "RPBE": [0.18, 1.68, -3.2, -0.2, 1.9], "bonds_at_the_saddle": "C–C 2.32 Å", "log10_prefactor": 14.5}, {"step": "2 H* → H2*", "times": "3", "values": "as above"}, {"step": "H2* → H2(g)", "times": "3", "values": "as above"}]}, "by_thermodynamics": {"about": "Each reactant's most favourable overall reaction by itself or with the film, whatever its rate, among the calculated solids and this network's gases, by rev-vdW-DF2's free energy at 300 °C.", "NbH3Cp2": {"reaction": "3 NbSi2(s) + NbH3Cp2(g) → 4 NbC(s) + 6 SiC(s) + 13/2 H2(g)", "electronic energy, and free energy at 200, 300 and 400 °C with each gas at 1 bar, in eV": {"rev-vdW-DF2": [-4.3, -8.29, -8.86, -9.45], "r²SCAN+rVV10": [-4.55, -8.54, -9.11, -9.7], "optB88-vdW": [-5.25, -9.25, -9.82, -10.4], "RPBE": [-0.96, -4.95, -5.52, -6.11]}, "agreement": "The functionals agree on the sign at 300 °C, where they differ by up to 4.30 eV, or 52% of its mean size."}, "SiCl4": "none", "H2": "none"}, "decomposition_in_the_gas": {"method": "Single points in Gaussian bases in our DFT code, on PBE0-D3(BJ) structures, for the single steps that a search with the learned potential OrbMol-v2 found likeliest. Saddles have transition-state theory's rates, and bonds that break without one a ceiling, from rejoining at every collision. The rates are for 10 Pa of the vapour in 100 Pa of N2, and are forward ones alone, so less is lost where the products rejoin. Surfaces, chains and routes of several steps aren't counted, and can be far faster. Against 5 measured rates of silanes' and aluminium alkyls' eliminations at high pressure, the rates were off by a mean factor of 18.1 in ωB97M-V, 19.8 in PBE0-D3(BJ) and 86.0 in r²SCAN-D4. As free-energy barriers, in ωB97M-V, 8 differences between them of over 0.2 eV (0.68 on average) were 29% off, and 100% had the right sign. So ωB97M-V missed our pass mark (tenfold, with differences under 50% off and 85% right in sign). No transition metal's rate was checked, nor the slowing at low pressure. These rates aren't in the simulation.", "NbH3Cp2": {"fastest_at_400_°C": "NbH3Cp2 → NbHCp2 + H2", "doubts": ["Some of these results are doubtful; see the notes after them."], "log10 of a ceiling on the calculated channels' forward rate per second at 200, 300 and 400 °C": {"ωB97M-V": [6.1, 6.6, 6.7], "PBE0-D3(BJ)": [5.9, 6.5, 6.7], "r²SCAN-D4": [5.9, 6.5, 6.7], "ωB97M(2)": [5.7, 6.4, 6.7], "CCSD(T)": [5.7, 6.4, 6.7]}, "notes_on_the_results": {"doubts": ["The fastest channel, NbH3Cp2 → NbHCp2 + H2, needs a change of spin, so its real rate may be lower by many powers of ten."]}}, "SiCl4": {"fastest_at_400_°C": "SiCl4 → SiCl3 + Cl", "log10 of a ceiling on the calculated channels' forward rate per second at 200, 300 and 400 °C": {"ωB97M-V": [-33.7, -25.2, -19.3], "PBE0-D3(BJ)": [-31.8, -23.6, -18.0], "r²SCAN-D4": [-31.6, -23.5, -17.9], "ωB97M(2)": [-33.3, -24.9, -19.1], "CCSD(T)": [-32.7, -24.4, -18.6]}}, "H2": {"fastest_at_400_°C": "H2 → 2 H", "log10 of a ceiling on the calculated channels' forward rate per second at 200, 300 and 400 °C": {"ωB97M-V": [-39.8, -31.6, -25.8], "PBE0-D3(BJ)": [-38.0, -30.1, -24.5], "r²SCAN-D4": [-39.4, -31.3, -25.6], "ωB97M(2)": [-39.8, -31.6, -25.8], "CCSD(T)": [-40.2, -31.9, -26.1]}}}}, "simulated_growth": {"about": "Simulated every 25 °C. Growth is the metal's atoms a nm² in the last cycle, and counts from 0.15. It's unlimited, as in chemical vapour deposition, if it's over 30 or if a dose of the precursor by itself still deposits over a quarter as much after 200 to 1,900 s of it, on the shared steps, which lack any traps or routes that this cycle's add. That deposit may then still be changing, by tenfold or more. What one reactant deposits otherwise is named at about that share, and etching is a net loss of the metal. Such rates assume an endless supply of gas. Self-limited growth needn't be saturated, since the cycle may clear the residues that stop a reactant by itself. A window is where growth is self-limited, the metal's share of the deposit is within 9 at.% of the film's, the precursor doesn't go on depositing with its residues, and no foreign solid is named. One is named only if it's favoured at the end of every dose (in unlimited growth, of the precursor's), among the elements and the incomplete set of compounds, nearly all binary, that were calculated. The face also has to hold over one atom a nm² of each of its foreign elements, even if only in whole ligands, so a solid may be favoured within a window too. Of several, the one that gains most for each of its atoms is named, though another may be more stable. Wherever growth passed those tests as self-limited, up to five cycles were also run with the precursor's dose 100 times as long, and likewise with that of any co-reactant with Al or Zn. The precursor's part of a deposit is its metal, and that co-reactant's is all the rest. Unless that part was then under 4.5 atoms a nm², or under 7.5 times the usual growth, whole runs followed with the dose 10 and 100 times as long, and one that swings gives its mean. A rise from one length to the next is steep if each usual dose's length adds over 0.15 atoms a nm², and over a quarter of the usual growth. Growth doesn't count as self-limited where that part passes 45 atoms a nm² (80 for the precursor on a metal, with a co-reactant of Si or B, or with one of Al or Zn where the precursor alone deposits under 0.15) with or after a steep rise, even if it then levels off. Where the hundredfold dose gave under 45, but over 13.5 and over 22.5 times the usual growth, a dose 1,000 times as long was run too, which counts only if its own rise is steep. All those runs start from the clean face, which a longer dose can poison sooner, so a rise can be missed. The amounts are given up to 400 °C, and not for the further runs. All four functionals put every checked deposition from a halide, a carbonyl or RuO4 too far uphill, by about half of its enthalpy's mean size, so a lack of growth, or etching, may be false even where they agree.", "doubt": "The precursor's carbon has no sink in the model's main runs, so any that stays shuts the face, and limits the growth by assumption. A lack of deposition by the precursor alone, or a window's upper end, is therefore no sign that it's stable. In the other limit, if its carbon can also become graphite with no barrier, which may be too easy, the precursor alone first goes on depositing at 625 °C in rev-vdW-DF2. Only bare C atoms and chains become graphite, so any other fragments can jam the face, and delay that by over 100 K. Near or below the simulated amounts of Nb(Cp)* and Si*, DFT's layers rebuild the face or react, so their saturation is unsure, and a real face may go on reacting.", "rev-vdW-DF2": {"outcomes": {"50 to 125 °C": "no growth of NbSi2", "150 to 175 °C": "no growth of NbSi2, with solid Nb6C5 favoured", "200 to 225 °C": "no growth of NbSi2, with solid NbC favoured", "250 °C": "no growth of NbSi2, with solid C favoured", "275 to 300 °C": "no growth of NbSi2, with solid SiC favoured", "325 to 475 °C": "no growth of NbSi2, with solid C favoured", "500 °C": "no growth of NbSi2, with solid NbC favoured", "525 to 625 °C": "etching, with solid NbC favoured", "650 °C": "etching, with solid NbC favoured; a dose converts or removes nearly all of the main solid within reach, so the amounts may depend on that assumed depth"}, "°C": [100, 150, 200, 250, 300, 350, 400], "Nb in a cycle": [0, 0, 0, 0, 0, 0, 0], "Si in a cycle": [0, 0, 0, 0, 0, 0, 0], "Nb from the precursor alone, with no sink for its carbon": [0, 0, 0, 0, 0, 0, 0], "Nb from the precursor alone, if its residues can form solids, and its carbon graphite, with no barrier": [0, 0, 0, 0, 0, 0, 0], "C left in broken ligands by its first dose": [13, 13, 13, 16, 20, 20, 18], "at_400_°C_where_the_cycles_give_no_growth": {"left_on_each_nm2": {"Si*": 6.5, "Nb(cyclo[CCHCHCHCH])*": 3.3, "CCC*": 0.76}, "most_limiting_step": "The face is still slowly filling with C, of which the doses remove less than they bring."}}, "r²SCAN+rVV10": {"outcomes": {"50 to 175 °C": "no growth of NbSi2", "200 to 225 °C": "no growth of NbSi2, with solid Nb6C5 favoured", "250 to 300 °C": "no growth of NbSi2, with solid NbC favoured", "325 to 550 °C": "no growth of NbSi2, with solid SiC favoured", "575 to 625 °C": "no growth of NbSi2, with solid NbC favoured", "650 °C": "etching, with solid NbC favoured"}, "°C": [100, 150, 200, 250, 300, 350, 400], "Nb in a cycle": [0, 0, 0, 0, 0, 0, 0], "Si in a cycle": [0, 0, 0, 0, 0.0077, 0, 0], "Nb from the precursor alone, with no sink for its carbon": [0, 0, 0, 0, 0, 0, 0], "Nb from the precursor alone, if its residues can form solids, and its carbon graphite, with no barrier": [0, 0, 0, 0, 0, 0, 0], "C left in broken ligands by its first dose": [14, 13, 13, 13, 18, 23, 21], "at_400_°C_where_the_cycles_give_no_growth": {"left_on_each_nm2": {"Si*": 4.8, "Nb(cyclo[CCHCHCHCH])*": 3.8, "cyclo[CH(Si)CHCHCHCH]*": 0.43, "Nb(Cp)*": 0.054}, "most_limiting_step": "Nb(cyclo[CCHCHCHCH])* → Nb* + cyclo[CCHCHCHCH]*, in the dose and purge of SiCl4. Its barrier on the bare face is 2.89 eV. Made ten times faster both ways, it raises the growth a few cycles later from 7.5e-07 to 7.4e-06, the most of 44 tried that pile up no residue. Over the last 20 of 200 more cycles the mean growth is 7.5e-06 with that haste, and 7.5e-07 without. It makes a bare adatom, which real growth may not need."}}, "optB88-vdW": {"outcomes": {"50 to 100 °C": "no growth of NbSi2", "125 to 150 °C": "no growth of NbSi2, with solid Nb6C5 favoured", "175 °C": "no growth of NbSi2, with solid NbC favoured", "200 to 300 °C": "no growth of NbSi2, with solid SiC favoured", "325 to 400 °C": "no growth of NbSi2, with solid C favoured", "425 to 450 °C": "no growth of NbSi2, with solid NbC favoured", "475 to 550 °C": "etching, with solid NbC favoured", "575 to 650 °C": "etching, with solid C favoured; a dose converts or removes nearly all of the main solid within reach, so the amounts may depend on that assumed depth"}, "°C": [100, 150, 200, 250, 300, 350, 400], "Nb in a cycle": [0, 0, 0, 0, 0, 0, 0], "Si in a cycle": [0, 0, 0, 0, 0, 0, 0], "Nb from the precursor alone, with no sink for its carbon": [0, 0, 0, 0, 0, 0, 0], "Nb from the precursor alone, if its residues can form solids, and its carbon graphite, with no barrier": [0, 0, 0, 0, 0, 0, 0], "C left in broken ligands by its first dose": [13, 12, 11, 10, 14, 17, 16], "at_400_°C_where_the_cycles_give_no_growth": {"left_on_each_nm2": {"Si*": 2.4, "Nb(cyclo[CCHCHCHCH])*": 2.3, "CCC*": 2.0, "Cl*": 0.4}}}, "RPBE": {"outcomes": {"50 to 650 °C": "no growth of NbSi2"}, "°C": [100, 150, 200, 250, 300, 350, 400], "Nb in a cycle": [0, 0, 0, 0, 0, 0, 0], "Si in a cycle": [0, 0, 0, 0, 0, 0, 0], "Nb from the precursor alone, with no sink for its carbon": [0, 0, 0, 0, 0, 0, 0], "Nb from the precursor alone, if its residues can form solids, and its carbon graphite, with no barrier": [0, 0, 0, 0, 0, 0, 0], "C left in broken ligands by its first dose": [0, 0, 0, 0, 0, 0, 0], "at_400_°C_where_the_cycles_give_no_growth": {"left_on_each_nm2": {"Si*": 2.0}}}, "rev-vdW-DF2, if every adsorbate crowds every other": {"50 to 125 °C": "no growth of NbSi2", "150 °C": "no growth of NbSi2, with solid Nb6C5 favoured", "175 to 275 °C": "no growth of NbSi2, with solid NbC favoured", "300 to 575 °C": "no growth of NbSi2, with solid C favoured", "600 °C": "no growth of NbSi2, with solid NbC favoured", "625 to 650 °C": "self-limited growth, off the film's composition, with solid Nb6C5 favoured"}, "rev-vdW-DF2, if a metal atom can join or leave the film with one halogen, as at a kink": {"50 to 125 °C": "no growth of NbSi2", "150 to 175 °C": "no growth of NbSi2, with solid Nb6C5 favoured", "200 to 225 °C": "no growth of NbSi2, with solid NbC favoured", "250 °C": "no growth of NbSi2, with solid C favoured", "275 to 300 °C": "no growth of NbSi2, with solid SiC favoured", "325 to 475 °C": "no growth of NbSi2, with solid C favoured", "500 °C": "no growth of NbSi2, with solid NbC favoured", "525 to 625 °C": "etching, with solid NbC favoured", "650 °C": "etching, with solid NbC favoured; a dose converts or removes nearly all of the main solid within reach, so the amounts may depend on that assumed depth"}}, "one_simulated_cycle": {"about": "Cycle 100 of rev-vdW-DF2's simulation at 400 °C, on each nm². Only the largest amounts are given.", "doses": [{"dose": "NbH3Cp2", "gases_given_off_less_taken_up": {"H2(g)": 0.02, "NbH3Cp2(g)": -0.0068}, "left_after_its_purge": {"Si*": 6.5, "Nb(cyclo[CCHCHCHCH])*": 3.3, "CCC*": 0.77}, "change_in_solids": {}}, {"dose": "SiCl4", "gases_given_off_less_taken_up": {"SiCl4(g)": -0.015, "SiCl2(g)": 0.0059}, "left_after_its_purge": {"Si*": 6.5, "Nb(cyclo[CCHCHCHCH])*": 3.3, "CCC*": 0.77}, "change_in_solids": {}}, {"dose": "H2", "gases_given_off_less_taken_up": {"H2(g)": -0.06, "HCl(g)": 0.044, "CH3CCH(g)": 0.013}, "left_after_its_purge": {"Si*": 6.5, "Nb(cyclo[CCHCHCHCH])*": 3.3, "CCC*": 0.76}, "change_in_solids": {}}], "atoms_still_piling_up_in_each_cycle": {"H": 0.026, "Nb": 0.0068, "C": 0.0064}}, "simulated_window_up_to_400_°C": {"rev-vdW-DF2": "none", "r²SCAN+rVV10": "none", "optB88-vdW": "none", "RPBE": "none", "agreement": "No functional has one.", "rev-vdW-DF2, if every adsorbate crowds every other": "none", "rev-vdW-DF2, if a metal atom can join or leave the film with one halogen, as at a kink": "none"}}